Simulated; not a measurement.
{"formula": "NpMo2O6", "space_group": "P4_2/mnm", "property": "Bader charges", "method": {"name": "r²SCAN+U (U = 1 eV on Np and 2.7 eV on Mo), with Bader's analysis of the density", "program": "our DFT code", "known_error": "In our tests on over 100 crystals, our DFT code's and VASP's mean charges of an element differed by 0.01 e in the median, and by about 0.3 e at most, in perchlorates, where our DFT code's match a calculation with all the electrons."}, "notes": ["A Bader charge is not an oxidation state: in a salt it's usually smaller, and in an alloy it also counts how the atoms share the space.", "Our own script averages the atoms' charges, and gives any maximum of the density on a bond between two like atoms of a non-metal or metalloid to those atoms.", "Electrons between the atoms, as in an electride, count as an atom's unless the density has a maximum there.", "The values leave out spin–orbit coupling.", "The remaining notes are on the crystal's structure and ground state.", "The ground state's moments on neptunium are the spins alone, without the orbital moments that spin–orbit coupling brings. The real moments on neptunium, and their order, may be quite different, or they may vanish.", "r²SCAN+U can choose the wrong magnetic order, or give one to a crystal that really has none."], "caution": "The crystal's structure or ground state is in some doubt; see the notes after the results.", "structure": {"cell": {"a": 4.846, "c": 9.778}, "sites": [["Np", "2a", 0, 0, 0], ["Mo", "4e", 0, 0, 0.3325], ["O", "4f", 0.3165, 0.3165, 0], ["O", "8j", 0.2991, 0.2991, 0.327]], "relaxed_in": "r²SCAN+U (U = 1 eV on Np and 2.7 eV on Mo)", "starting_structure": "a calculated one from the Alexandria database"}, "values": {"mean_charges_e": {"Np": 2.65, "Mo": 2.25, "O": -1.19}, "mean_basin_volumes_Å3": {"Np": 15.5, "Mo": 11.4, "O": 12.8}}, "ground_state": {"method": "r²SCAN+U", "program": "our DFT code", "energy_above_hull_meV_per_atom": 106, "magnetic_order": "ferromagnetic"}, "notes_on_the_results": {"notes": ["The remaining notes are on the crystal's structure and ground state.", "A U works against bonds between atoms of Mo or W, and favours moments in their place. In this crystal, atoms of Mo or W have moments, and their polyhedra share edges or faces. Not all such neighbours really bond. But if these do, their moments, their couplings and the gap may be false, and a form with shorter bonds may be more stable. An oxide may also seem much more stable than it is: of 36 with such moments, the U lowered the energy above the hull in 28, and by over 100 meV per atom in 11.", "The crystal comes out as a metal with its U, which suits insulators: a U favours moments, and an order of charges or orbitals that would open a gap can be missed."]}, "run_times": {"this_property": ["Our DFT code, r²SCAN+U single point with Bader charges (18 atoms, 384 k-points, spin-polarised): 23 s on 16 vCPUs (AMD EPYC)."]}}